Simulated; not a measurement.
{"material": "amorphous B₀.₉Al₀.₁O₁.₂₉N₀.₁₄ on GaN", "family": "amorphous insulators on GaN and silicon carbide", "design": {"channel": "GaN", "host": "B", "guest": "Al", "share": 0.1, "nitrogen": 0.1}, "what": "one periodic stack of amorphous B₀.₉Al₀.₁O₁.₂₉N₀.₁₄ and GaN(0001), with two interfaces", "formula": "Al6Ga120B53H18N129O84", "method": "Quenched from the melt with the learned potential PET-MAD, and partly relaxed in r²SCAN with the channel's inner planes held. The barriers use this stack's line-up, HSE06 edges for the channel, and dielectric-dependent PBE0 edges for the vibrating glass. The channel is two mirrored halves, whose backs are capped with hydrogen and face each other across a gap.", "check_against_measurements": {"summary": "Barriers for holes were compared with 18 photoemission values from three groups, mostly of simple oxides on GaN. A change of insulator within one group's values was 0.63 eV off, against 1.03 eV for predicting no change, but among the metal oxides alone it was hardly better than predicting no change. Barriers for electrons failed the same check (1.6 eV off, no better than no change), and oxynitrides, the interface's own dipole and the other properties are unchecked.", "properties": {"barrier for holes": {"bar": "missed, with an error in a change of 0.63 eV, where 0.5 was allowed and predicting no change gives 1.03", "least_change_taken_as_resolved": "0.65 eV"}}, "failed": {"barrier for electrons": "an error in a change of 1.63 eV, against a bar of 0.50 and 1.60 for predicting no change"}}, "known_limit": "Against 12 measured cases on GaN and SiC, ten of this method's conduction edges were within about 0.8 eV, as often high as low. MgO's was about 3 eV too low, and that of an oxide of Al and Ti 1.5 eV too high. So a change in the barrier for electrons between insulators was no better than predicting none.", "caveats": ["By our own rule, a cell is partly crystallised if its cations' strongest Bragg peak is over half a perfect crystal's. Glassy ones have 0.15 to 0.4 of it, and some lie between.", "The hybrid's gaps of these glasses can miss those of real films by about 2 eV either way. Silica's is 9.9 eV against a measured 8.9 (Afanas'ev and Stesmans, 2000), and MgO's barriers on GaN are 2.3 eV for holes and 0.1 for electrons, against a measured 1.2 and 2.8 (Supardan and colleagues, 2019)."], "quench_ps": 13.8, "partly_crystallised": false, "strongest_bragg_peak_of_the_cations": 0.18, "barriers_ev": {"electrons": 4.29, "holes": 1.496}, "r2scan_gap_at_one_k_point_ev": 1.817, "largest_force_left_ev_angstrom": 0.261, "structure_from_learned_potential": {"lattice_angstrom": [[9.567, 5.524, 0.0], [-9.567, 5.524, 0.0], [0.0, 0.0, 48.688]], "sites_fractional": [["Ga", 0.0012, 0.5019, 0.5722], ["Ga", 0.1733, 0.8348, 0.5746], ["Ga", 0.0024, 0.0044, 0.5782], ["Ga", 0.1683, 0.3434, 0.5741], ["Ga", 0.3381, 0.6487, 0.5786], ["Ga", 0.3239, 0.1609, 0.5773], ["Ga", 0.4988, 0.5063, 0.5747], ["Ga", 0.6679, 0.833, 0.5757], ["Ga", 0.5024, 0.0011, 0.574], ["Ga", 0.6678, 0.3278, 0.577], ["Ga", 0.842, 0.6697, 0.5763], ["Ga", 0.8332, 0.1612, 0.576], ["N", 0.1737, 0.6662, 0.5629], ["N", 0.3349, 0.0017, 0.5625], ["N", 0.1644, 0.1725, 0.5631], ["N", 0.334, 0.4941, 0.5588], ["N", 0.4968, 0.8287, 0.5641], ["N", 0.4985, 0.3318, 0.5664], ["N", 0.6741, 0.6664, 0.5631], ["N", 0.8344, 0.9977, 0.563], ["N", 0.6717, 0.1659, 0.5619], ["N", 0.8308, 0.4972, 0.5629], ["N", 0.0065, 0.8395, 0.5635], ["N", 0.9951, 0.331, 0.563], ["Ga", 0.1693, 0.6673, 0.5228], ["Ga", 0.3334, 0.0004, 0.5225], ["Ga", 0.1663, 0.1673, 0.5231], ["Ga", 0.3333, 0.4999, 0.5209], ["Ga", 0.499, 0.8317, 0.5235], ["Ga", 0.4993, 0.3329, 0.524], ["Ga", 0.6679, 0.6666, 0.5229], ["Ga", 0.8338, 0.9995, 0.523], ["Ga", 0.6679, 0.1668, 0.5224], ["Ga", 0.832, 0.4995, 0.5226], ["Ga", 0.0008, 0.8349, 0.5232], ["Ga", 0.9992, 0.3321, 0.5224], ["N", 0.0, 0.5, 0.5098], ["N", 0.1667, 0.8333, 0.5098], ["N", 0.0, 0.0, 0.5098], ["N", 0.1667, 0.3333, 0.5098], ["N", 0.3333, 0.6667, 0.5098], ["N", 0.3333, 0.1667, 0.5098], ["N", 0.5, 0.5, 0.5098], ["N", 0.6667, 0.8333, 0.5098], ["N", 0.5, 0.0, 0.5098], ["N", 0.6667, 0.3333, 0.5098], ["N", 0.8333, 0.6667, 0.5098], ["N", 0.8333, 0.1667, 0.5098], ["Ga", 0.0, 0.5, 0.4696], ["Ga", 0.1667, 0.8333, 0.4696], ["Ga", 0.0, 0.0, 0.4696], ["Ga", 0.1667, 0.3333, 0.4696], ["Ga", 0.3333, 0.6667, 0.4696], ["Ga", 0.3333, 0.1667, 0.4696], ["Ga", 0.5, 0.5, 0.4696], ["Ga", 0.6667, 0.8333, 0.4696], ["Ga", 0.5, 0.0, 0.4696], ["Ga", 0.6667, 0.3333, 0.4696], ["Ga", 0.8333, 0.6667, 0.4696], ["Ga", 0.8333, 0.1667, 0.4696], ["N", 0.1667, 0.6667, 0.4564], ["N", 0.3333, 1.0, 0.4564], ["N", 0.1667, 0.1667, 0.4564], ["N", 0.3333, 0.5, 0.4564], ["N", 0.5, 0.8333, 0.4564], ["N", 0.5, 0.3333, 0.4564], ["N", 0.6667, 0.6667, 0.4564], ["N", 0.8333, 1.0, 0.4564], ["N", 0.6667, 0.1667, 0.4564], ["N", 0.8333, 0.5, 0.4564], ["N", 0.0, 0.8333, 0.4564], ["N", 1.0, 0.3333, 0.4564], ["Ga", 0.1667, 0.6667, 0.4162], ["Ga", 0.3333, 1.0, 0.4162], ["Ga", 0.1667, 0.1667, 0.4162], ["Ga", 0.3333, 0.5, 0.4162], ["Ga", 0.5, 0.8333, 0.4162], ["Ga", 0.5, 0.3333, 0.4162], ["Ga", 0.6667, 0.6667, 0.4162], ["Ga", 0.8333, 1.0, 0.4162], ["Ga", 0.6667, 0.1667, 0.4162], ["Ga", 0.8333, 0.5, 0.4162], ["Ga", 0.0, 0.8333, 0.4162], ["Ga", 1.0, 0.3333, 0.4162], ["N", 0.0, 0.5, 0.4031], ["N", 0.1667, 0.8333, 0.4031], ["N", 0.0, 0.0, 0.4031], ["N", 0.1667, 0.3333, 0.4031], ["N", 0.3333, 0.6667, 0.4031], ["N", 0.3333, 0.1667, 0.4031], ["N", 0.5, 0.5, 0.4031], ["N", 0.6667, 0.8333, 0.4031], ["N", 0.5, 0.0, 0.4031], ["N", 0.6667, 0.3333, 0.4031], ["N", 0.8333, 0.6667, 0.4031], ["N", 0.8333, 0.1667, 0.4031], ["Ga", 0.0, 0.5, 0.3629], ["Ga", 0.1667, 0.8333, 0.3629], ["Ga", 0.0, 0.0, 0.3629], ["Ga", 0.1667, 0.3333, 0.3629], ["Ga", 0.3333, 0.6667, 0.3629], ["Ga", 0.3333, 0.1667, 0.3629], ["Ga", 0.5, 0.5, 0.3629], ["Ga", 0.6667, 0.8333, 0.3629], ["Ga", 0.5, 0.0, 0.3629], ["Ga", 0.6667, 0.3333, 0.3629], ["Ga", 0.8333, 0.6667, 0.3629], ["Ga", 0.8333, 0.1667, 0.3629], ["N", 0.1667, 0.6667, 0.3498], ["N", 0.3333, 1.0, 0.3498], ["N", 0.1667, 0.1667, 0.3498], ["N", 0.3333, 0.5, 0.3498], ["N", 0.5, 0.8333, 0.3498], ["N", 0.5, 0.3333, 0.3498], ["N", 0.6667, 0.6667, 0.3498], ["N", 0.8333, 1.0, 0.3498], ["N", 0.6667, 0.1667, 0.3498], ["N", 0.8333, 0.5, 0.3498], ["N", 0.0, 0.8333, 0.3498], ["N", 1.0, 0.3333, 0.3498], ["H", 0.3333, 1.0, 0.3288], ["H", 0.1667, 0.1667, 0.3288], ["H", 0.3333, 0.5, 0.3288], ["H", 0.5, 0.8333, 0.3288], ["H", 0.6667, 0.6667, 0.3288], ["H", 0.6667, 0.1667, 0.3288], ["H", 0.8333, 0.5, 0.3288], ["H", 0.0, 0.8333, 0.3288], ["H", 1.0, 0.3333, 0.3288], ["Ga", 0.9949, 0.4926, 0.9996], ["Ga", 0.1577, 0.8307, 0.9989], ["Ga", 0.0024, 0.012, 0.0026], ["Ga", 0.1693, 0.3488, 0.9999], ["Ga", 0.3404, 0.67, 0.0004], ["Ga", 0.3274, 0.1704, 0.0014], ["Ga", 0.4997, 0.5025, 0.0004], ["Ga", 0.665, 0.8342, 0.0003], ["Ga", 0.4754, 0.9805, 0.9985], ["Ga", 0.6672, 0.3384, 0.9999], ["Ga", 0.8355, 0.6713, 0.0018], ["Ga", 0.8319, 0.1653, 0.0002], ["N", 0.1643, 0.6621, 0.0121], ["N", 0.323, 0.0006, 0.0126], ["N", 0.1661, 0.1774, 0.0143], ["N", 0.3382, 0.5036, 0.015], ["N", 0.5015, 0.8361, 0.0143], ["N", 0.4999, 0.3328, 0.0135], ["N", 0.667, 0.6674, 0.013], ["N", 0.8305, 0.9978, 0.0139], ["N", 0.6562, 0.1606, 0.0093], ["N", 0.8334, 0.5032, 0.0138], ["N", 0.9984, 0.8409, 0.0133], ["N", 0.996, 0.3298, 0.0142], ["Ga", 0.1664, 0.6653, 0.0526], ["Ga", 0.3322, 0.0001, 0.0531], ["Ga", 0.167, 0.169, 0.0539], ["Ga", 0.3338, 0.5001, 0.0539], ["Ga", 0.5001, 0.8336, 0.0537], ["Ga", 0.5003, 0.3335, 0.0534], ["Ga", 0.6662, 0.6665, 0.0533], ["Ga", 0.8326, 0.9994, 0.0537], ["Ga", 0.6648, 0.1653, 0.052], ["Ga", 0.8339, 0.5001, 0.0536], ["Ga", 0.0005, 0.8345, 0.0536], ["Ga", 0.0001, 0.333, 0.0535], ["N", 0.0, 0.5, 0.0665], ["N", 0.1667, 0.8333, 0.0665], ["N", 0.0, 0.0, 0.0665], ["N", 0.1667, 0.3333, 0.0665], ["N", 0.3333, 0.6667, 0.0665], ["N", 0.3333, 0.1667, 0.0665], ["N", 0.5, 0.5, 0.0665], ["N", 0.6667, 0.8333, 0.0665], ["N", 0.5, 0.0, 0.0665], ["N", 0.6667, 0.3333, 0.0665], ["N", 0.8333, 0.6667, 0.0665], ["N", 0.8333, 0.1667, 0.0665], ["Ga", 0.0, 0.5, 0.1067], ["Ga", 0.1667, 0.8333, 0.1067], ["Ga", 0.0, 0.0, 0.1067], ["Ga", 0.1667, 0.3333, 0.1067], ["Ga", 0.3333, 0.6667, 0.1067], ["Ga", 0.3333, 0.1667, 0.1067], ["Ga", 0.5, 0.5, 0.1067], ["Ga", 0.6667, 0.8333, 0.1067], ["Ga", 0.5, 0.0, 0.1067], ["Ga", 0.6667, 0.3333, 0.1067], ["Ga", 0.8333, 0.6667, 0.1067], ["Ga", 0.8333, 0.1667, 0.1067], ["N", 0.1667, 0.6667, 0.1198], ["N", 0.3333, 1.0, 0.1198], ["N", 0.1667, 0.1667, 0.1198], ["N", 0.3333, 0.5, 0.1198], ["N", 0.5, 0.8333, 0.1198], ["N", 0.5, 0.3333, 0.1198], ["N", 0.6667, 0.6667, 0.1198], ["N", 0.8333, 1.0, 0.1198], ["N", 0.6667, 0.1667, 0.1198], ["N", 0.8333, 0.5, 0.1198], ["N", 0.0, 0.8333, 0.1198], ["N", 1.0, 0.3333, 0.1198], ["Ga", 0.1667, 0.6667, 0.16], ["Ga", 0.3333, 1.0, 0.16], ["Ga", 0.1667, 0.1667, 0.16], ["Ga", 0.3333, 0.5, 0.16], ["Ga", 0.5, 0.8333, 0.16], ["Ga", 0.5, 0.3333, 0.16], ["Ga", 0.6667, 0.6667, 0.16], ["Ga", 0.8333, 1.0, 0.16], ["Ga", 0.6667, 0.1667, 0.16], ["Ga", 0.8333, 0.5, 0.16], ["Ga", 0.0, 0.8333, 0.16], ["Ga", 1.0, 0.3333, 0.16], ["N", 0.0, 0.5, 0.1732], ["N", 0.1667, 0.8333, 0.1732], ["N", 0.0, 0.0, 0.1732], ["N", 0.1667, 0.3333, 0.1732], ["N", 0.3333, 0.6667, 0.1732], ["N", 0.3333, 0.1667, 0.1732], ["N", 0.5, 0.5, 0.1732], ["N", 0.6667, 0.8333, 0.1732], ["N", 0.5, 0.0, 0.1732], ["N", 0.6667, 0.3333, 0.1732], ["N", 0.8333, 0.6667, 0.1732], ["N", 0.8333, 0.1667, 0.1732], ["Ga", 0.0, 0.5, 0.2134], ["Ga", 0.1667, 0.8333, 0.2134], ["Ga", 0.0, 0.0, 0.2134], ["Ga", 0.1667, 0.3333, 0.2134], ["Ga", 0.3333, 0.6667, 0.2134], ["Ga", 0.3333, 0.1667, 0.2134], ["Ga", 0.5, 0.5, 0.2134], ["Ga", 0.6667, 0.8333, 0.2134], ["Ga", 0.5, 0.0, 0.2134], ["Ga", 0.6667, 0.3333, 0.2134], ["Ga", 0.8333, 0.6667, 0.2134], ["Ga", 0.8333, 0.1667, 0.2134], ["N", 0.1667, 0.6667, 0.2265], ["N", 0.3333, 1.0, 0.2265], ["N", 0.1667, 0.1667, 0.2265], ["N", 0.3333, 0.5, 0.2265], ["N", 0.5, 0.8333, 0.2265], ["N", 0.5, 0.3333, 0.2265], ["N", 0.6667, 0.6667, 0.2265], ["N", 0.8333, 1.0, 0.2265], ["N", 0.6667, 0.1667, 0.2265], ["N", 0.8333, 0.5, 0.2265], ["N", 0.0, 0.8333, 0.2265], ["N", 1.0, 0.3333, 0.2265], ["H", 0.3333, 1.0, 0.2475], ["H", 0.1667, 0.1667, 0.2475], ["H", 0.3333, 0.5, 0.2475], ["H", 0.5, 0.8333, 0.2475], ["H", 0.6667, 0.6667, 0.2475], ["H", 0.6667, 0.1667, 0.2475], ["H", 0.8333, 0.5, 0.2475], ["H", 0.0, 0.8333, 0.2475], ["H", 1.0, 0.3333, 0.2475], ["O", 0.994, 0.6905, 0.7417], ["O", 0.04, 0.0873, 0.9631], ["O", 0.2016, 0.6288, 0.9482], ["O", 0.1878, 0.4116, 0.9647], ["B", 0.2227, 0.6086, 0.7006], ["B", 0.2316, 0.7573, 0.9569], ["B", 0.7823, 0.3229, 0.9001], ["O", 0.3601, 0.1665, 0.712], ["O", 0.5783, 0.802, 0.8546], ["B", 0.8719, 0.6287, 0.8577], ["N", 0.1868, 0.1571, 0.6554], ["O", 0.6837, 0.5671, 0.9111], ["O", 0.649, 0.135, 0.6503], ["B", 0.5242, 0.7343, 0.9505], ["O", 0.1581, 0.8483, 0.7104], ["O", 0.79, 0.9974, 0.8472], ["B", 0.7114, 0.3386, 0.7803], ["N", 0.1117, 0.7804, 0.9612], ["B", 0.5303, 0.9993, 0.6605], ["O", 0.3312, 0.0991, 0.7586], ["B", 0.8737, 0.1461, 0.8421], ["O", 0.4078, 0.6113, 0.8808], ["O", 0.0075, 0.1905, 0.836], ["B", 0.4072, 0.3409, 0.9581], ["N", 0.3051, 0.2072, 0.9626], ["B", 0.2108, 0.5783, 0.839], ["O", 0.3529, 0.6535, 0.8368], ["B", 0.0422, 0.1098, 0.9076], ["B", 0.0238, 0.393, 0.6745], ["B", 0.3856, 0.1314, 0.7843], ["B", 0.696, 0.6371, 0.6634], ["O", 0.5137, 0.0401, 0.6105], ["B", 0.114, 0.1061, 0.6816], ["O", 0.5689, 0.119, 0.8413], ["O", 0.0198, 0.5316, 0.6142], ["B", 0.7175, 0.9239, 0.785], ["B", 0.456, 0.2739, 0.696], ["O", 0.96, 0.8903, 0.8384], ["O", 0.8957, 0.2993, 0.6829], ["O", 0.0256, 0.368, 0.6444], ["O", 0.4157, 0.3302, 0.6756], ["O", 0.0583, 0.9721, 0.6902], ["O", 0.9351, 0.111, 0.9218], ["O", 0.4549, 0.0735, 0.7973], ["O", 0.6395, 0.269, 0.7575], ["B", 0.705, 0.4611, 0.6958], ["O", 0.4079, 0.9991, 0.6594], ["O", 0.8167, 0.2264, 0.8457], ["O", 0.049, 0.5812, 0.7984], ["B", 0.1483, 0.0941, 0.6281], ["O", 0.9683, 0.6838, 0.8797], ["B", 0.6086, 0.1579, 0.6231], ["O", 0.0408, 0.2712, 0.7813], ["B", 0.7326, 0.6565, 0.8893], ["O", 0.9959, 0.4376, 0.7597], ["O", 0.1149, 0.8299, 0.6627], ["O", 0.1673, 0.151, 0.9212], ["B", 0.8116, 0.3664, 0.9509], ["O", 0.3151, 0.7284, 0.6495], ["B", 0.1057, 0.7252, 0.7241], ["B", 0.0815, 0.2044, 0.7251], ["O", 0.1085, 0.2049, 0.6974], ["N", 0.1249, 0.0747, 0.8031], ["B", 0.978, 0.6939, 0.9497], ["B", 0.9372, 0.5845, 0.8993], ["B", 0.6209, 0.1521, 0.7435], ["N", 0.5138, 0.4686, 0.9613], ["N", 0.2052, 0.4734, 0.6076], ["Al", 0.0161, 0.1032, 0.7762], ["O", 0.1593, 0.7848, 0.6133], ["B", 0.2643, 0.5379, 0.9496], ["B", 0.6342, 0.6011, 0.7376], ["O", 0.0541, 0.0978, 0.7421], ["O", 0.9253, 0.4091, 0.966], ["B", 0.3329, 0.4864, 0.6204], ["B", 0.9303, 0.1094, 0.9496], ["B", 0.0251, 0.6666, 0.6154], ["O", 0.7404, 0.6026, 0.8633], ["B", 0.0918, 0.4621, 0.6233], ["O", 0.7117, 0.5283, 0.6723], ["O", 0.7658, 0.6571, 0.745], ["O", 0.1389, 0.6486, 0.842], ["B", 0.0425, 0.3444, 0.7588], ["B", 0.6573, 0.8929, 0.8351], ["B", 0.4462, 0.6883, 0.8575], ["B", 0.3112, 0.2939, 0.6572], ["O", 0.3744, 0.2328, 0.7992], ["O", 0.7372, 0.7556, 0.6773], ["Al", 0.7187, 0.9015, 0.6796], ["B", 0.4062, 0.6193, 0.9089], ["O", 0.855, 0.9796, 0.7893], ["B", 0.9014, 0.0584, 0.6285], ["B", 0.1718, 0.1485, 0.9487], ["O", 0.5119, 0.5406, 0.7304], ["Al", 0.2617, 0.8525, 0.6458], ["O", 0.1323, 0.4358, 0.8389], ["O", 0.6997, 0.3851, 0.9604], ["O", 0.6587, 0.8976, 0.7596], ["O", 0.8394, 0.1243, 0.9642], ["O", 0.1585, 0.6387, 0.7213], ["B", 0.2508, 0.2091, 0.8094], ["B", 0.5638, 0.1559, 0.8145], ["B", 0.5923, 0.6819, 0.6211], ["O", 0.3593, 0.8559, 0.9686], ["B", 0.4094, 0.764, 0.6709], ["O", 0.7808, 0.293, 0.9269], ["B", 0.3939, 0.1103, 0.7337], ["O", 0.6816, 0.29, 0.6137], ["B", 0.1094, 0.8829, 0.6872], ["O", 0.6736, 0.2798, 0.8059], ["O", 0.8481, 0.669, 0.9621], ["B", 0.0372, 0.9817, 0.821], ["O", 0.3344, 0.3981, 0.6388], ["O", 0.9066, 0.6657, 0.6117], ["O", 0.0835, 0.3246, 0.7334], ["O", 0.1444, 0.4954, 0.6841], ["O", 0.9072, 0.6052, 0.8324], ["N", 0.4567, 0.5974, 0.6068], ["O", 0.495, 0.073, 0.7308], ["O", 0.6811, 0.8152, 0.6131], ["O", 0.8207, 0.4711, 0.7789], ["B", 0.0282, 0.6115, 0.8246], ["Al", 0.836, 0.201, 0.6521], ["B", 0.9566, 0.498, 0.7789], ["O", 0.8488, 0.139, 0.6153], ["O", 0.8159, 0.5195, 0.7139], ["O", 0.681, 0.2236, 0.8833], ["O", 0.246, 0.3129, 0.8236], ["O", 0.7833, 0.7956, 0.8908], ["N", 0.5506, 0.8871, 0.6682], ["Al", 0.8838, 0.9242, 0.8678], ["O", 0.0255, 0.0661, 0.8819], ["O", 0.9524, 0.6125, 0.9266], ["B", 0.6876, 0.1922, 0.8568], ["O", 0.8769, 0.4497, 0.8893], ["O", 0.4059, 0.6401, 0.9658], ["B", 0.8586, 0.6192, 0.7336], ["O", 0.2996, 0.514, 0.9226], ["O", 0.8556, 0.0453, 0.6562], ["B", 0.7078, 0.9875, 0.7372], ["O", 0.6249, 0.6091, 0.6389], ["O", 0.7233, 0.1195, 0.7425], ["O", 0.6295, 0.8874, 0.8082], ["O", 0.2552, 0.1028, 0.6121], ["Al", 0.6863, 0.5319, 0.9452], ["O", 0.3622, 0.6919, 0.6953], ["O", 0.5956, 0.3312, 0.7019], ["O", 0.7429, 0.9572, 0.7133], ["N", 0.0073, 0.037, 0.6168], ["O", 0.5129, 0.7317, 0.9225], ["B", 0.13, 0.3167, 0.832], ["O", 0.6476, 0.8165, 0.963]]}, "structure_after_r2scan": {"lattice_angstrom": [[9.567, 5.524, 0.0], [-9.567, 5.524, 0.0], [0.0, 0.0, 48.688]], "sites_fractional": [["Ga", 0.0012, 0.502, 0.5731], ["Ga", 0.1716, 0.8359, 0.5755], ["Ga", 0.0013, 0.005, 0.5785], ["Ga", 0.166, 0.3437, 0.5749], ["Ga", 0.3396, 0.6516, 0.5785], ["Ga", 0.3224, 0.1612, 0.5771], ["Ga", 0.4968, 0.5069, 0.575], ["Ga", 0.6677, 0.8361, 0.5752], ["Ga", 0.4999, 0.0009, 0.5739], ["Ga", 0.6662, 0.3273, 0.5778], ["Ga", 0.8394, 0.6684, 0.5766], ["Ga", 0.8326, 0.1633, 0.5765], ["N", 0.1735, 0.6672, 0.5635], ["N", 0.3324, 0.0014, 0.5623], ["N", 0.1631, 0.1734, 0.5631], ["N", 0.332, 0.4942, 0.559], ["N", 0.4967, 0.8304, 0.5635], ["N", 0.4977, 0.3328, 0.5665], ["N", 0.6722, 0.667, 0.5634], ["N", 0.8345, 0.0003, 0.5629], ["N", 0.6704, 0.1662, 0.5621], ["N", 0.8302, 0.4964, 0.5632], ["N", 0.0045, 0.8388, 0.5637], ["N", 0.9943, 0.332, 0.563], ["Ga", 0.1694, 0.6676, 0.5232], ["Ga", 0.3328, 0.0001, 0.5226], ["Ga", 0.166, 0.1677, 0.5234], ["Ga", 0.3329, 0.4996, 0.521], ["Ga", 0.4987, 0.8321, 0.5233], ["Ga", 0.4992, 0.333, 0.5242], ["Ga", 0.6678, 0.6667, 0.523], ["Ga", 0.8341, 0.0003, 0.5231], ["Ga", 0.668, 0.167, 0.5227], ["Ga", 0.832, 0.4992, 0.523], ["Ga", 0.0007, 0.835, 0.5235], ["Ga", 0.9992, 0.3324, 0.5226], ["N", 0.0, 0.5, 0.5098], ["N", 0.1667, 0.8333, 0.5098], ["N", 0.0, 0.0, 0.5098], ["N", 0.1667, 0.3333, 0.5098], ["N", 0.3333, 0.6667, 0.5098], ["N", 0.3333, 0.1667, 0.5098], ["N", 0.5, 0.5, 0.5098], ["N", 0.6667, 0.8333, 0.5098], ["N", 0.5, 0.0, 0.5098], ["N", 0.6667, 0.3333, 0.5098], ["N", 0.8333, 0.6667, 0.5098], ["N", 0.8333, 0.1667, 0.5098], ["Ga", 0.0, 0.5, 0.4696], ["Ga", 0.1667, 0.8333, 0.4696], ["Ga", 0.0, 0.0, 0.4696], ["Ga", 0.1667, 0.3333, 0.4696], ["Ga", 0.3333, 0.6667, 0.4696], ["Ga", 0.3333, 0.1667, 0.4696], ["Ga", 0.5, 0.5, 0.4696], ["Ga", 0.6667, 0.8333, 0.4696], ["Ga", 0.5, 0.0, 0.4696], ["Ga", 0.6667, 0.3333, 0.4696], ["Ga", 0.8333, 0.6667, 0.4696], ["Ga", 0.8333, 0.1667, 0.4696], ["N", 0.1667, 0.6667, 0.4564], ["N", 0.3333, 1.0, 0.4564], ["N", 0.1667, 0.1667, 0.4564], ["N", 0.3333, 0.5, 0.4564], ["N", 0.5, 0.8333, 0.4564], ["N", 0.5, 0.3333, 0.4564], ["N", 0.6667, 0.6667, 0.4564], ["N", 0.8333, 1.0, 0.4564], ["N", 0.6667, 0.1667, 0.4564], ["N", 0.8333, 0.5, 0.4564], ["N", 0.0, 0.8333, 0.4564], ["N", 1.0, 0.3333, 0.4564], ["Ga", 0.1667, 0.6667, 0.4162], ["Ga", 0.3333, 1.0, 0.4162], ["Ga", 0.1667, 0.1667, 0.4162], ["Ga", 0.3333, 0.5, 0.4162], ["Ga", 0.5, 0.8333, 0.4162], ["Ga", 0.5, 0.3333, 0.4162], ["Ga", 0.6667, 0.6667, 0.4162], ["Ga", 0.8333, 1.0, 0.4162], ["Ga", 0.6667, 0.1667, 0.4162], ["Ga", 0.8333, 0.5, 0.4162], ["Ga", 0.0, 0.8333, 0.4162], ["Ga", 1.0, 0.3333, 0.4162], ["N", 0.0, 0.5, 0.4031], ["N", 0.1667, 0.8333, 0.4031], ["N", 0.0, 0.0, 0.4031], ["N", 0.1667, 0.3333, 0.4031], ["N", 0.3333, 0.6667, 0.4031], ["N", 0.3333, 0.1667, 0.4031], ["N", 0.5, 0.5, 0.4031], ["N", 0.6667, 0.8333, 0.4031], ["N", 0.5, 0.0, 0.4031], ["N", 0.6667, 0.3333, 0.4031], ["N", 0.8333, 0.6667, 0.4031], ["N", 0.8333, 0.1667, 0.4031], ["Ga", 0.0, 0.5, 0.3629], ["Ga", 0.1667, 0.8333, 0.3629], ["Ga", 0.0, 0.0, 0.3629], ["Ga", 0.1667, 0.3333, 0.3629], ["Ga", 0.3333, 0.6667, 0.3629], ["Ga", 0.3333, 0.1667, 0.3629], ["Ga", 0.5, 0.5, 0.3629], ["Ga", 0.6667, 0.8333, 0.3629], ["Ga", 0.5, 0.0, 0.3629], ["Ga", 0.6667, 0.3333, 0.3629], ["Ga", 0.8333, 0.6667, 0.3629], ["Ga", 0.8333, 0.1667, 0.3629], ["N", 0.1667, 0.6667, 0.3498], ["N", 0.3333, 1.0, 0.3498], ["N", 0.1667, 0.1667, 0.3498], ["N", 0.3333, 0.5, 0.3498], ["N", 0.5, 0.8333, 0.3498], ["N", 0.5, 0.3333, 0.3498], ["N", 0.6667, 0.6667, 0.3498], ["N", 0.8333, 1.0, 0.3498], ["N", 0.6667, 0.1667, 0.3498], ["N", 0.8333, 0.5, 0.3498], ["N", 0.0, 0.8333, 0.3498], ["N", 1.0, 0.3333, 0.3498], ["H", 0.3333, 1.0, 0.3288], ["H", 0.1667, 0.1667, 0.3288], ["H", 0.3333, 0.5, 0.3288], ["H", 0.5, 0.8333, 0.3288], ["H", 0.6667, 0.6667, 0.3288], ["H", 0.6667, 0.1667, 0.3288], ["H", 0.8333, 0.5, 0.3288], ["H", 0.0, 0.8333, 0.3288], ["H", 1.0, 0.3333, 0.3288], ["Ga", 0.9963, 0.4914, 0.0], ["Ga", 0.1599, 0.83, 0.9986], ["Ga", 0.0051, 0.0127, 0.0023], ["Ga", 0.1726, 0.349, 0.9996], ["Ga", 0.3436, 0.6727, 0.9997], ["Ga", 0.3308, 0.1713, 0.0014], ["Ga", 0.5018, 0.5034, 0.9996], ["Ga", 0.668, 0.835, 0.0003], ["Ga", 0.4792, 0.9814, 0.9986], ["Ga", 0.6692, 0.3385, 1.0], ["Ga", 0.8375, 0.6713, 0.0014], ["Ga", 0.8358, 0.1662, 0.9997], ["N", 0.1662, 0.6617, 0.0123], ["N", 0.3254, 0.0005, 0.0125], ["N", 0.1689, 0.1776, 0.0142], ["N", 0.3408, 0.5054, 0.0146], ["N", 0.5045, 0.8366, 0.0145], ["N", 0.5023, 0.334, 0.0135], ["N", 0.6691, 0.6672, 0.0128], ["N", 0.8334, 0.9984, 0.0139], ["N", 0.6595, 0.1611, 0.0094], ["N", 0.8353, 0.5035, 0.0139], ["N", 0.0005, 0.8411, 0.013], ["N", 0.9995, 0.3296, 0.0144], ["Ga", 0.1667, 0.6652, 0.0525], ["Ga", 0.3323, 1.0, 0.053], ["Ga", 0.1672, 0.1692, 0.0538], ["Ga", 0.3341, 0.5004, 0.0536], ["Ga", 0.5003, 0.8334, 0.0538], ["Ga", 0.5006, 0.3339, 0.0533], ["Ga", 0.6663, 0.6663, 0.0531], ["Ga", 0.833, 0.9995, 0.0536], ["Ga", 0.6652, 0.1653, 0.0519], ["Ga", 0.834, 0.5004, 0.0536], ["Ga", 0.0005, 0.8345, 0.0534], ["Ga", 0.0006, 0.3329, 0.0536], ["N", 0.0, 0.5, 0.0665], ["N", 0.1667, 0.8333, 0.0665], ["N", 0.0, 0.0, 0.0665], ["N", 0.1667, 0.3333, 0.0665], ["N", 0.3333, 0.6667, 0.0665], ["N", 0.3333, 0.1667, 0.0665], ["N", 0.5, 0.5, 0.0665], ["N", 0.6667, 0.8333, 0.0665], ["N", 0.5, 0.0, 0.0665], ["N", 0.6667, 0.3333, 0.0665], ["N", 0.8333, 0.6667, 0.0665], ["N", 0.8333, 0.1667, 0.0665], ["Ga", 0.0, 0.5, 0.1067], ["Ga", 0.1667, 0.8333, 0.1067], ["Ga", 0.0, 0.0, 0.1067], ["Ga", 0.1667, 0.3333, 0.1067], ["Ga", 0.3333, 0.6667, 0.1067], ["Ga", 0.3333, 0.1667, 0.1067], ["Ga", 0.5, 0.5, 0.1067], ["Ga", 0.6667, 0.8333, 0.1067], ["Ga", 0.5, 0.0, 0.1067], ["Ga", 0.6667, 0.3333, 0.1067], ["Ga", 0.8333, 0.6667, 0.1067], ["Ga", 0.8333, 0.1667, 0.1067], ["N", 0.1667, 0.6667, 0.1198], ["N", 0.3333, 1.0, 0.1198], ["N", 0.1667, 0.1667, 0.1198], ["N", 0.3333, 0.5, 0.1198], ["N", 0.5, 0.8333, 0.1198], ["N", 0.5, 0.3333, 0.1198], ["N", 0.6667, 0.6667, 0.1198], ["N", 0.8333, 1.0, 0.1198], ["N", 0.6667, 0.1667, 0.1198], ["N", 0.8333, 0.5, 0.1198], ["N", 0.0, 0.8333, 0.1198], ["N", 1.0, 0.3333, 0.1198], ["Ga", 0.1667, 0.6667, 0.16], ["Ga", 0.3333, 1.0, 0.16], ["Ga", 0.1667, 0.1667, 0.16], ["Ga", 0.3333, 0.5, 0.16], ["Ga", 0.5, 0.8333, 0.16], ["Ga", 0.5, 0.3333, 0.16], ["Ga", 0.6667, 0.6667, 0.16], ["Ga", 0.8333, 1.0, 0.16], ["Ga", 0.6667, 0.1667, 0.16], ["Ga", 0.8333, 0.5, 0.16], ["Ga", 0.0, 0.8333, 0.16], ["Ga", 1.0, 0.3333, 0.16], ["N", 0.0, 0.5, 0.1732], ["N", 0.1667, 0.8333, 0.1732], ["N", 0.0, 0.0, 0.1732], ["N", 0.1667, 0.3333, 0.1732], ["N", 0.3333, 0.6667, 0.1732], ["N", 0.3333, 0.1667, 0.1732], ["N", 0.5, 0.5, 0.1732], ["N", 0.6667, 0.8333, 0.1732], ["N", 0.5, 0.0, 0.1732], ["N", 0.6667, 0.3333, 0.1732], ["N", 0.8333, 0.6667, 0.1732], ["N", 0.8333, 0.1667, 0.1732], ["Ga", 0.0, 0.5, 0.2134], ["Ga", 0.1667, 0.8333, 0.2134], ["Ga", 0.0, 0.0, 0.2134], ["Ga", 0.1667, 0.3333, 0.2134], ["Ga", 0.3333, 0.6667, 0.2134], ["Ga", 0.3333, 0.1667, 0.2134], ["Ga", 0.5, 0.5, 0.2134], ["Ga", 0.6667, 0.8333, 0.2134], ["Ga", 0.5, 0.0, 0.2134], ["Ga", 0.6667, 0.3333, 0.2134], ["Ga", 0.8333, 0.6667, 0.2134], ["Ga", 0.8333, 0.1667, 0.2134], ["N", 0.1667, 0.6667, 0.2265], ["N", 0.3333, 1.0, 0.2265], ["N", 0.1667, 0.1667, 0.2265], ["N", 0.3333, 0.5, 0.2265], ["N", 0.5, 0.8333, 0.2265], ["N", 0.5, 0.3333, 0.2265], ["N", 0.6667, 0.6667, 0.2265], ["N", 0.8333, 1.0, 0.2265], ["N", 0.6667, 0.1667, 0.2265], ["N", 0.8333, 0.5, 0.2265], ["N", 0.0, 0.8333, 0.2265], ["N", 1.0, 0.3333, 0.2265], ["H", 0.3333, 1.0, 0.2475], ["H", 0.1667, 0.1667, 0.2475], ["H", 0.3333, 0.5, 0.2475], ["H", 0.5, 0.8333, 0.2475], ["H", 0.6667, 0.6667, 0.2475], ["H", 0.6667, 0.1667, 0.2475], ["H", 0.8333, 0.5, 0.2475], ["H", 0.0, 0.8333, 0.2475], ["H", 1.0, 0.3333, 0.2475], ["O", 0.9818, 0.6639, 0.7468], ["O", 0.0458, 0.0861, 0.9628], ["O", 0.2024, 0.622, 0.9492], ["O", 0.1961, 0.4056, 0.9639], ["B", 0.2125, 0.6214, 0.7029], ["B", 0.2327, 0.7514, 0.9573], ["B", 0.7988, 0.311, 0.901], ["O", 0.3804, 0.1663, 0.7122], ["O", 0.6029, 0.7805, 0.8537], ["B", 0.9279, 0.6322, 0.8593], ["N", 0.1897, 0.1618, 0.6542], ["O", 0.6973, 0.5598, 0.9099], ["O", 0.6377, 0.1227, 0.6503], ["B", 0.5307, 0.7315, 0.9502], ["O", 0.0859, 0.8332, 0.7133], ["O", 0.813, 0.9783, 0.8452], ["B", 0.754, 0.3361, 0.7849], ["N", 0.1143, 0.7767, 0.961], ["B", 0.5175, 0.9868, 0.6606], ["O", 0.3729, 0.1002, 0.7584], ["B", 0.8964, 0.1283, 0.8408], ["O", 0.4173, 0.6056, 0.8805], ["O", 0.0278, 0.1756, 0.8325], ["B", 0.4143, 0.3396, 0.9575], ["N", 0.3112, 0.2067, 0.9627], ["B", 0.2455, 0.5613, 0.835], ["O", 0.3865, 0.6137, 0.8336], ["B", 0.0511, 0.1125, 0.9073], ["B", 0.0042, 0.4022, 0.6765], ["B", 0.4203, 0.122, 0.7846], ["B", 0.6925, 0.634, 0.6596], ["O", 0.5038, 0.0353, 0.6103], ["B", 0.1081, 0.1075, 0.6792], ["O", 0.5946, 0.0923, 0.8418], ["O", 0.0187, 0.5312, 0.6145], ["B", 0.7396, 0.9058, 0.7839], ["B", 0.4601, 0.2878, 0.6981], ["O", 0.0026, 0.8942, 0.8384], ["O", 0.8757, 0.2995, 0.683], ["O", 0.0285, 0.3805, 0.6477], ["O", 0.4094, 0.3339, 0.6777], ["O", 0.0345, 0.9699, 0.6854], ["O", 0.9422, 0.1114, 0.9215], ["O", 0.4868, 0.0599, 0.7971], ["O", 0.6953, 0.2836, 0.76], ["B", 0.7049, 0.488, 0.6955], ["O", 0.3967, 0.9894, 0.6597], ["O", 0.8421, 0.2069, 0.8481], ["O", 0.1043, 0.6199, 0.7966], ["B", 0.1464, 0.0956, 0.6275], ["O", 0.0176, 0.6722, 0.8821], ["B", 0.5996, 0.1504, 0.6235], ["O", 0.06, 0.2642, 0.7807], ["B", 0.7664, 0.6491, 0.8888], ["O", 0.0367, 0.4513, 0.7616], ["O", 0.1006, 0.8147, 0.6649], ["O", 0.1761, 0.1575, 0.9213], ["B", 0.8133, 0.359, 0.9516], ["O", 0.2987, 0.7174, 0.6506], ["B", 0.0859, 0.7264, 0.727], ["B", 0.089, 0.2038, 0.7239], ["O", 0.111, 0.2075, 0.6959], ["N", 0.1503, 0.0647, 0.7995], ["B", 0.9804, 0.6865, 0.9499], ["B", 0.9653, 0.5693, 0.9014], ["B", 0.6657, 0.166, 0.7451], ["N", 0.5211, 0.4674, 0.9606], ["N", 0.1965, 0.4614, 0.6087], ["Al", 0.0345, 0.096, 0.7746], ["O", 0.1529, 0.7843, 0.6141], ["B", 0.2694, 0.5348, 0.9492], ["B", 0.615, 0.565, 0.7503], ["O", 0.0629, 0.0946, 0.74], ["O", 0.926, 0.4003, 0.967], ["B", 0.3299, 0.4857, 0.6208], ["B", 0.9364, 0.1079, 0.9492], ["B", 0.0197, 0.6641, 0.616], ["O", 0.7928, 0.5977, 0.8643], ["B", 0.0902, 0.4624, 0.6251], ["O", 0.7065, 0.5242, 0.6688], ["O", 0.7482, 0.6114, 0.7554], ["O", 0.1955, 0.6498, 0.8406], ["B", 0.0661, 0.3461, 0.7592], ["B", 0.6807, 0.8703, 0.8337], ["B", 0.4696, 0.6674, 0.8559], ["B", 0.3135, 0.2972, 0.6574], ["O", 0.403, 0.2159, 0.8006], ["O", 0.7227, 0.7473, 0.6745], ["Al", 0.7094, 0.8945, 0.6788], ["B", 0.4152, 0.6164, 0.9084], ["O", 0.8774, 0.9684, 0.7882], ["B", 0.8988, 0.0609, 0.6288], ["B", 0.1786, 0.1511, 0.9487], ["O", 0.4918, 0.5197, 0.7456], ["Al", 0.2473, 0.8434, 0.6474], ["O", 0.1466, 0.4235, 0.8317], ["O", 0.7031, 0.3811, 0.9607], ["O", 0.6821, 0.8797, 0.7582], ["O", 0.8448, 0.1205, 0.9641], ["O", 0.1852, 0.6902, 0.723], ["B", 0.2759, 0.1974, 0.807], ["B", 0.5909, 0.1365, 0.8156], ["B", 0.5889, 0.6873, 0.6196], ["O", 0.3601, 0.8483, 0.9696], ["B", 0.3963, 0.7502, 0.6713], ["O", 0.7798, 0.2826, 0.928], ["B", 0.4353, 0.1247, 0.7332], ["O", 0.6749, 0.2836, 0.6144], ["B", 0.0752, 0.8713, 0.6872], ["O", 0.6996, 0.2645, 0.8089], ["O", 0.8513, 0.6657, 0.9618], ["B", 0.0696, 0.9761, 0.8188], ["O", 0.3467, 0.4054, 0.639], ["O", 0.9008, 0.6613, 0.6118], ["O", 0.0962, 0.3248, 0.733], ["O", 0.1019, 0.5122, 0.6898], ["O", 0.9716, 0.6314, 0.8335], ["N", 0.4492, 0.6026, 0.6067], ["O", 0.549, 0.1087, 0.7288], ["O", 0.6726, 0.8233, 0.6127], ["O", 0.8648, 0.4655, 0.7881], ["B", 0.0888, 0.6349, 0.824], ["Al", 0.8259, 0.1973, 0.6531], ["B", 0.0014, 0.5145, 0.7812], ["O", 0.8522, 0.1477, 0.6158], ["O", 0.8184, 0.5696, 0.7115], ["O", 0.7014, 0.2143, 0.8833], ["O", 0.2663, 0.302, 0.8197], ["O", 0.8199, 0.7892, 0.8899], ["N", 0.5368, 0.8742, 0.6683], ["Al", 0.9143, 0.9183, 0.8666], ["O", 0.0376, 0.0695, 0.8817], ["O", 0.952, 0.5959, 0.9283], ["B", 0.7113, 0.1728, 0.8578], ["O", 0.906, 0.435, 0.8915], ["O", 0.4113, 0.6378, 0.9653], ["B", 0.8481, 0.6127, 0.738], ["O", 0.304, 0.5155, 0.922], ["O", 0.8478, 0.0435, 0.6561], ["B", 0.7238, 0.9791, 0.7376], ["O", 0.6325, 0.6113, 0.6339], ["O", 0.7497, 0.1103, 0.7471], ["O", 0.6508, 0.8615, 0.807], ["O", 0.249, 0.0971, 0.6111], ["Al", 0.693, 0.5268, 0.9442], ["O", 0.3497, 0.6721, 0.6951], ["O", 0.597, 0.3695, 0.7064], ["O", 0.7432, 0.9592, 0.7116], ["N", 0.0035, 0.0372, 0.617], ["O", 0.5239, 0.7263, 0.9221], ["B", 0.1464, 0.3032, 0.8264], ["O", 0.6513, 0.8178, 0.9631]]}, "definitions": "The barrier for holes is the channel's valence edge less the insulator's, and that for electrons is the insulator's conduction edge less the channel's. By our own rule, the glass's valence edge passes over one filled level for every 20 anions, which in oxides usually puts it 0.2 to 0.7 eV under the highest, and with nitrogen can put it further. Its conduction edge passes over up to as many empty levels that are spread over fewer than ten atoms.", "run_times": ["r²SCAN and HSE06 on the channel's crystal (4 atoms): 11 s on 16 vCPUs (Intel Xeon).", "melt, quench and vibrations of the glass with PET-MAD, 6 runs (136 atoms): 2,323 to 4,282 s each on 4 vCPUs (AMD EPYC).", "r²SCAN relaxation of the glass in the DFT code, 6 runs (136 atoms): 368 to 772 s each on 16 vCPUs (Intel Xeon).", "levels of the glass in the DFT code, once with HSE06 and twice with dielectric-dependent PBE0, 6 runs (136 atoms): 414 to 582 s each on 16 vCPUs (Intel Xeon).", "melt and quench of the insulator on the channel with PET-MAD, 10 runs (320 atoms): 1,264 to 1,703 s each on 16 vCPUs (AMD EPYC, Intel Xeon).", "r²SCAN relaxation of the stack in the DFT code, 10 runs (410 atoms): 531 to 2,457 s each on 16 vCPUs (Intel Xeon)."]}